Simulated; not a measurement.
{"material": "amorphous SiO₂/largely crystalline HfO₂ with an oxide layer of Hg, at 3.6×10¹⁴ cations/cm²", "family": "thinner and thicker dipole layers between amorphous silica and largely crystalline hafnia", "design": {"dopant": "Hg", "codopant": null, "share": 50, "cations": 4}, "added_cations_1e14_per_cm2": {"Hg": 3.63}, "method": "Learned potentials made this structure. NEP89 quenched the two films, and PET-MAD relaxed them, and then, with every mass set to 25 u, melted the middle of the stack at 5000 K, held it at 3200 K for 4.5 ps, cooled it to 1400 K in 9 ps and then to 100 K, and relaxed it. r²SCAN at 500 eV (PAW, Γ point, dipole correction) then relaxed it for up to 12 steps, towards 0.12 eV/Å. Atoms tagged 0 stayed where the potentials put them, and those tagged 2 moved as one body. The undoped stacks' and crystalline oxides' values were calculated beforehand in the DFT code, with the same PAW files. A threshold shift is the vacuum step of a blank, which is the same stack with a layer of HfO₂, less this stack's. The blank's layer has as many cations as this one. What HSE06 adds to the blank is taken from a blank with eight. No cell was tested for whether bonds still join the silica to the hafnia.", "check_against_measurements": "At this dose the method failed its check. With La, Al and Y, mean shifts from the blank were 0.165 V off, where predicting no shift gives 0.166, though the three came out in the measured order. From the stack with no layer, which wasn't the check's zero, they were 0.05 V off. The measured values were interpolated or scaled from other doses, and the other elements and quantities are unchecked at this one. No measured shift was compared for Hg.", "limits": "There is no silicon channel, gate metal or fixed charge, and the layer was put at the interface by hand. The potentials have no explicit long-range electrostatics. PET-MAD's energies favour large dipoles more than r²SCAN's do, so it probably exaggerates differences between layers. The slab's free faces can set its gap. The melt's height is fixed by an assumed volume for each oxide, which the added thickness mostly repeats.", "note": "This is one small glass. Its step scatters from glass to glass by 0.6 to 1.2 V, depending on the layer, so only the mean of many is a prediction. A state's shares are as the DFT code divides it among the atoms, and another division would give other shares.", "zero_of_the_shifts": "The blank only adds HfO₂ to HfO₂, which should shift nothing, yet its vacuum step lies 0.21 ± 0.05 V from that of the stack with no layer, for an unknown cause. So the zero of these shifts is unsure by about that much, and those from the blank were mostly more negative than the measured ones.", "threshold_shift_of_all_cells_V": {"mean": -0.625, "standard_error": 0.087, "cells": 96, "mean_from_the_stack_with_no_layer": -0.365}, "r2SCAN": {"vacuum_step_hafnia_less_silica_eV": -1.819, "slab_gap_eV": 3.084, "highest_filled_state_shares": {"Si": 0.02, "O": 0.81, "Hf": 0.02, "Hg": 0.15}, "lowest_empty_state_shares": {"Si": 0.03, "O": 0.49, "Hf": 0.07, "Hg": 0.41}, "threshold_shift_V": 0.888, "largest_force_left_eV_per_angstrom": 0.08, "dopants": {"Hg": {"effective_coordination_number": 2.17, "oxygen_bond_angstrom": 2.046, "share_of_its_oxygens_on_Si": 0.43, "share_of_its_oxygens_on_Hf": 0.57}}, "Si_O_Si_bridges": 44, "oxygens_on_one_Si": 8, "O_O_bonds": 0}, "structure_from_the_learned_potentials": {"cell_angstrom": [10.5, 10.5, 28.0], "elements": "Si O Si O O Si Si O Si O O O O Si O Si O O O O Si O Si O O Si Si Si O O O O Si O O Si O O O Si O O O Si O Si O O O O O O O Si Si O O O O O O O Si Si Si O Si O O Si O O O Hf O O O Hf Hf O Hf O O O O O O O O O O Hf O O O Hf O O O Hf O O O O O Hf O O O Hf O Hf O Hf Hf O Hf O O O O O Hf Hf O Hf Hf O O O Hf O Hf Hf O O Hf O O O Hf O Hf Hf Hg O Hg Hg O O Hg O", "tags": "00001100011011111111101000011110101011010100110101001100111000000000110012211121221212212221111111212211222122122122121112221111221221122122211111111111", "positions_angstrom": [[4.75, 7.036, 8.83], [2.42, 5.132, 6.084], [0.911, 1.338, 6.348], [9.968, 1.146, 5.58], [8.874, 0.827, 12.564], [7.159, 5.503, 9.483], [4.015, 5.354, 6.461], [6.361, 6.863, 9.04], [9.177, 10.267, 6.012], [10.212, 7.865, 10.027], [6.218, 0.738, 12.544], [8.077, 5.046, 8.182], [1.517, 0.948, 15.219], [5.669, 1.405, 11.156], [5.92, 4.62, 10.111], [0.258, 8.01, 11.57], [3.111, 4.423, 10.431], [10.032, 6.739, 12.262], [4.741, 0.713, 9.917], [2.066, 8.899, 9.626], [1.769, 4.792, 9.581], [4.184, 5.686, 8.07], [3.009, 8.436, 10.892], [8.884, 2.545, 8.294], [4.571, 6.675, 5.673], [6.017, 2.934, 6.436], [1.333, 4.062, 6.677], [7.555, 1.116, 13.471], [1.85, 7.607, 11.756], [9.328, 4.371, 12.657], [3.692, 9.488, 11.905], [9.097, 10.41, 7.652], [0.338, 1.98, 15.552], [2.568, 8.235, 5.692], [4.859, 2.76, 11.559], [8.727, 3.839, 7.321], [0.02, 9.496, 12.078], [6.922, 1.512, 10.061], [7.56, 3.459, 6.232], [9.658, 5.346, 11.441], [10.188, 4.301, 6.684], [7.542, 2.743, 13.643], [1.618, 2.688, 5.842], [0.97, 7.788, 9.045], [1.675, 6.333, 9.076], [10.198, 0.583, 11.665], [4.386, 8.223, 7.769], [1.005, 1.482, 11.894], [6.209, 0.022, 7.688], [9.792, 0.696, 10.08], [0.701, 8.116, 7.51], [10.209, 9.089, 5.492], [0.408, 4.716, 10.556], [4.635, 4.324, 11.109], [6.171, 10.5, 6.058], [0.667, 1.459, 7.948], [8.308, 5.649, 10.617], [4.685, 5.294, 12.389], [4.106, 7.403, 10.265], [5.818, 1.536, 5.597], [7.659, 10.104, 5.482], [1.819, 3.884, 8.199], [4.148, 8.184, 6.146], [5.887, 1.155, 8.798], [1.2, 8.951, 6.206], [4.926, 4.071, 6.044], [9.696, 1.158, 8.538], [5.078, 9.391, 5.557], [10.188, 2.69, 14.281], [8.852, 3.614, 13.988], [1.77, 10.483, 6.218], [5.759, 2.565, 8.007], [6.496, 9.377, 16.798], [4.202, 2.41, 22.093], [0.202, 9.414, 20.505], [6.547, 4.272, 18.856], [9.653, 1.478, 16.527], [5.337, 9.354, 18.421], [6.868, 7.66, 20.991], [1.399, 9.328, 16.963], [4.205, 5.909, 22.092], [3.059, 0.661, 22.515], [9.299, 0.728, 18.776], [5.501, 7.658, 22.463], [3.832, 5.972, 16.602], [0.204, 5.912, 20.505], [5.453, 9.413, 20.507], [9.313, 3.954, 18.354], [0.249, 4.16, 22.46], [7.978, 2.41, 20.702], [7.981, 5.91, 20.7], [2.783, 4.169, 16.648], [6.564, 7.642, 18.846], [8.511, 7.564, 14.977], [4.116, 4.15, 18.332], [5.147, 5.945, 18.307], [9.0, 9.182, 17.291], [1.423, 0.744, 18.657], [8.309, 4.16, 22.513], [0.126, 5.691, 18.442], [5.45, 2.411, 20.506], [3.061, 7.661, 22.514], [1.027, 2.972, 16.674], [3.969, 7.8, 18.335], [0.199, 2.409, 20.502], [9.454, 2.409, 22.09], [3.058, 4.161, 22.518], [3.756, 2.29, 16.719], [5.5, 4.159, 22.462], [9.457, 9.409, 22.093], [6.607, 0.606, 18.797], [9.453, 5.909, 22.09], [0.252, 0.661, 22.462], [7.766, 4.392, 17.144], [1.617, 4.16, 20.989], [2.731, 9.411, 20.703], [2.721, 0.486, 16.865], [5.453, 5.91, 20.505], [2.068, 7.41, 14.796], [1.068, 7.603, 18.786], [1.351, 4.075, 18.915], [8.311, 0.662, 22.517], [4.204, 9.41, 22.092], [6.867, 0.66, 20.992], [6.475, 5.948, 16.768], [0.057, 9.586, 18.431], [7.714, 7.673, 16.73], [6.852, 2.47, 17.01], [2.728, 2.411, 20.704], [2.731, 5.909, 20.703], [5.222, 2.377, 18.286], [5.501, 0.662, 22.464], [1.617, 0.66, 20.988], [2.485, 7.546, 16.912], [3.73, 9.446, 15.978], [7.979, 9.411, 20.709], [1.619, 7.66, 20.989], [2.707, 3.978, 14.639], [8.31, 7.658, 22.517], [0.251, 7.662, 22.461], [6.866, 4.16, 20.989], [8.928, 6.308, 17.614], [7.844, 0.522, 17.009], [10.494, 2.349, 18.435], [3.681, 9.447, 13.919], [8.591, 4.447, 15.326], [2.016, 2.731, 13.139], [3.256, 6.103, 13.589], [7.59, 0.478, 14.945], [4.124, 0.487, 18.384], [10.486, 7.42, 14.792], [1.334, 5.816, 16.868]]}, "structure_after_r2SCAN": {"cell_angstrom": [10.5, 10.5, 28.0], "elements": "Si O Si O O Si Si O Si O O O O Si O Si O O O O Si O Si O O Si Si Si O O O O Si O O Si O O O Si O O O Si O Si O O O O O O O Si Si O O O O O O O Si Si Si O Si O O Si O O O Hf O O O Hf Hf O Hf O O O O O O O O O O Hf O O O Hf O O O Hf O O O O O Hf O O O Hf O Hf O Hf Hf O Hf O O O O O Hf Hf O Hf Hf O O O Hf O Hf Hf O O Hf O O O Hf O Hf Hf Hg O Hg Hg O O Hg O", "tags": "00001100011011111111101000011110101011010100110101001100111000000000110012211121221212212221111111212211222122122122121112221111221221122122211111111111", "positions_angstrom": [[4.75, 7.036, 8.83], [2.42, 5.132, 6.084], [0.911, 1.338, 6.348], [9.968, 1.146, 5.58], [8.67, 0.494, 12.414], [7.122, 5.475, 9.467], [4.015, 5.354, 6.461], [6.361, 6.863, 9.04], [9.177, 10.267, 6.012], [10.19, 7.798, 10.0], [5.978, 0.525, 12.418], [8.077, 5.046, 8.182], [1.306, 0.485, 14.924], [5.533, 1.352, 11.099], [5.866, 4.606, 10.094], [0.222, 7.864, 11.545], [3.069, 4.422, 10.44], [10.017, 6.569, 12.21], [4.665, 0.704, 9.827], [2.05, 8.89, 9.642], [1.749, 4.783, 9.566], [4.184, 5.686, 8.07], [2.969, 8.372, 10.895], [8.884, 2.545, 8.294], [4.571, 6.675, 5.673], [6.017, 2.934, 6.436], [1.333, 4.062, 6.677], [7.348, 0.845, 13.279], [1.817, 7.486, 11.704], [9.289, 4.159, 12.561], [3.591, 9.413, 11.955], [9.097, 10.41, 7.652], [0.083, 1.451, 15.284], [2.568, 8.235, 5.692], [4.775, 2.717, 11.528], [8.727, 3.839, 7.321], [-0.029, 9.336, 12.076], [6.854, 1.507, 10.094], [7.56, 3.459, 6.232], [9.608, 5.196, 11.385], [10.188, 4.301, 6.684], [7.38, 2.482, 13.366], [1.618, 2.688, 5.842], [0.97, 7.788, 9.045], [1.668, 6.326, 9.077], [10.066, 0.379, 11.604], [4.386, 8.223, 7.769], [0.846, 1.316, 11.805], [6.209, 0.022, 7.688], [9.709, 0.578, 10.031], [0.701, 8.116, 7.51], [10.209, 9.089, 5.492], [0.362, 4.628, 10.485], [4.592, 4.286, 11.095], [6.171, 10.5, 6.058], [0.667, 1.459, 7.948], [8.248, 5.57, 10.625], [4.641, 5.22, 12.403], [4.1, 7.386, 10.267], [5.818, 1.536, 5.597], [7.659, 10.104, 5.482], [1.819, 3.884, 8.199], [4.148, 8.184, 6.146], [5.887, 1.155, 8.798], [1.2, 8.951, 6.206], [4.926, 4.071, 6.044], [9.696, 1.158, 8.538], [5.078, 9.391, 5.557], [9.93, 2.271, 14.087], [8.696, 3.31, 13.789], [1.77, 10.483, 6.218], [5.759, 2.565, 8.007], [6.152, 8.943, 16.487], [3.807, 1.948, 21.806], [-0.193, 8.951, 20.218], [6.191, 3.824, 18.582], [9.445, 0.854, 16.265], [4.934, 8.919, 18.096], [6.473, 7.198, 20.704], [1.031, 8.924, 16.715], [3.809, 5.446, 21.805], [2.664, 0.198, 22.228], [8.904, 0.294, 18.513], [5.106, 7.196, 22.176], [3.447, 5.558, 16.445], [-0.191, 5.45, 20.218], [5.057, 8.95, 20.22], [8.956, 3.481, 18.04], [-0.146, 3.697, 22.173], [7.583, 1.948, 20.415], [7.585, 5.448, 20.413], [2.423, 3.746, 16.502], [6.177, 7.21, 18.544], [8.216, 7.129, 14.744], [3.767, 3.703, 18.121], [4.784, 5.52, 18.056], [8.608, 8.696, 17.075], [1.051, 0.299, 18.435], [7.913, 3.698, 22.226], [-0.284, 5.224, 18.159], [5.054, 1.949, 20.219], [2.665, 7.199, 22.227], [0.739, 2.446, 16.424], [3.578, 7.354, 18.18], [-0.196, 1.947, 20.215], [9.058, 1.947, 21.802], [2.662, 3.698, 22.231], [3.437, 1.85, 16.492], [5.104, 3.697, 22.175], [9.061, 8.947, 21.806], [6.233, 0.136, 18.51], [9.058, 5.447, 21.803], [-0.143, 0.199, 22.175], [7.393, 3.958, 16.872], [1.222, 3.698, 20.702], [2.335, 8.949, 20.416], [2.362, 0.088, 16.714], [5.057, 5.447, 20.218], [1.785, 7.08, 14.674], [0.67, 7.153, 18.498], [0.988, 3.619, 18.613], [7.915, 0.2, 22.23], [3.809, 8.948, 21.805], [6.472, 0.198, 20.704], [6.089, 5.494, 16.476], [-0.332, 9.147, 18.156], [7.331, 7.212, 16.451], [6.533, 2.025, 16.756], [2.332, 1.949, 20.417], [2.336, 5.447, 20.416], [4.89, 1.936, 18.025], [5.105, 0.2, 22.177], [1.221, 0.197, 20.701], [2.091, 7.118, 16.762], [3.477, 9.014, 15.992], [7.584, 8.948, 20.422], [1.224, 7.198, 20.702], [2.524, 3.716, 14.497], [7.915, 7.195, 22.23], [-0.144, 7.199, 22.174], [6.471, 3.698, 20.702], [8.503, 5.851, 17.397], [7.509, 0.061, 16.759], [10.129, 1.886, 18.152], [3.534, 9.174, 13.939], [8.39, 4.082, 15.148], [1.843, 2.503, 13.048], [3.111, 5.891, 13.535], [7.318, 0.171, 14.728], [3.747, 0.078, 18.221], [10.198, 7.02, 14.661], [0.937, 5.357, 16.608]]}, "run_times": ["melt and quench of 2 cells with the learned potential PET-MAD, 64 runs (152 atoms): 1,968 to 5,319 s each on 4 vCPUs (AMD EPYC, Intel Xeon).", "r²SCAN relaxation, 122 runs (152 atoms): 125 to 1,780 s each on 16 vCPUs (AMD EPYC, Intel Xeon).", "HSE06 single point, 4 runs (152 atoms): 335 to 426 s each on 16 vCPUs (AMD EPYC)."]}